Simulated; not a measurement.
{"formula": "Ag2HgGeTe2Se2", "space_group": "Fmm2", "property": "lattice thermal conductivity", "of": {"temperature_K": 300}, "method": {"name": "harmonic phonons by finite displacements in r²SCAN+rVV10", "program": "Our DFT code for the forces and phonopy 4.13 for the interpolation, with our own scripts for the force constants and sums", "known_error": "In our tests of r²SCAN, 11 of 136 crystals with a measured structure had an imaginary mode, and in 7 crystals whose lowest mode was at 20i to 73i cm⁻¹, VASP's lay within 9 cm⁻¹ of it."}, "notes": ["The electrons are smeared by 0.15 eV, which weakens any anomaly that comes from the Fermi surface.", "In a metal an imaginary mode can depend on the functional: in our test on a compound without moments, one of about 70i cm⁻¹ in r²SCAN was a real 75 in PBEsol.", "The k-points can move a metal's low modes far: in our tests a denser mesh raised one by half in one metal, and made a large imaginary one real in another.", "The values leave out spin–orbit coupling.", "The remaining notes are on the crystal's structure and ground state.", "r²SCAN+rVV10 puts Cu's and Ag's filled d levels too high, so such a compound's gap is typically 0.6 to 1.1 eV too narrow, and can close."], "structure": {"cell": {"a": 8.563, "b": 8.821, "c": 12.223}, "sites": [["Ag", "8b", 0.25, 0.25, 0], ["Hg", "4a", 0, 0, 0.2383], ["Ge", "4a", 0, 0, 0.7266], ["Te", "8c", 0, 0.2303, 0.8589], ["Se", "8d", 0.228, 0, 0.6128]], "relaxed_in": "r²SCAN+rVV10", "starting_structure": "a calculated one from the Open Quantum Materials Database"}, "values": {"conductivity_W_per_m_K": null}, "ground_state": {"method": "r²SCAN+rVV10", "program": "our DFT code", "energy_above_hull_meV_per_atom": 43, "magnetic_order": "none"}, "notes_on_the_results": {"notes": ["No conductivity was calculated, since the Boltzmann equation needs every phonon to be real.", "There are imaginary modes at 1 of the 5 wavevectors that were calculated. The lowest calculated mode is 13i cm⁻¹ at Γ. It has 49% of its kinetic energy on Hg, 26% on Ag and 16% on Te, and moves the atoms mostly along a. Hg moves furthest. So the crystal, as calculated, would probably distort at 0 K, unless zero-point motion prevents it. Heat can make such a structure stable, which harmonic phonons can't show."]}, "run_times": {"this_property": ["Our DFT code, r²SCAN+rVV10 single point, 101 runs: from 22 s (8 atoms, 480 k-points) to 2.9 min (16 atoms, 480 k-points) on 16 vCPUs (AMD EPYC), summing to 2.3 h.", "phonopy, phonon spectrum and thermal properties from given force constants (8 atoms): 1 s on 4 vCPUs (Intel Xeon).", "phonopy, phonon density of states from given force constants (8 atoms): 1 s on 4 vCPUs (Intel Xeon).", "Together these used 37 vCPU-hours."]}}